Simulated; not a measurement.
{"formula": "BaSrRh2Ge2", "space_group": "P4mm", "property": "plasma frequency and Fermi velocity", "method": {"name": "r²SCAN+rVV10", "program": "The DFT code and BoltzTraP2 26.3.1", "known_error": "In our tests on 28 metals, its plasma frequencies missed the measured ones by 13% in the median and were mostly too high, most of all in the magnets Fe and FeSn, at 1.7 and 2.6 times the measured."}, "notes": ["BoltzTraP2 interpolated the bands from 126 irreducible k-points. The sums over the Fermi surface are at 300 K, without spin–orbit coupling. The plasma frequency is Drude's, unscreened. All electrons are taken to have one mean free path λ, which isn't calculated. Correlations that make electrons heavier are left out."], "values": {"plasma_frequency_eV": 2.69, "rms_fermi_velocity_1e5_m_per_s": 3.88, "resistivity_times_mean_free_path_1e-16_ohm_m2": 27.6, "lowest_plasma_frequency_eV": 2.47, "highest_plasma_frequency_eV": 3.07, "resistivity_times_mean_free_path_along_best_axis_1e-16_ohm_m2": 21.4, "resistivity_times_mean_free_path_along_worst_axis_1e-16_ohm_m2": 32.3}, "structure": {"cell": {"a": 4.155, "c": 9.228}, "sites": [["Ba", "1a", 0, 0, 0], ["Sr", "1b", 0.5, 0.5, 0.3994], ["Rh", "2c", 0.5, 0, 0.684], ["Ge", "1a", 0, 0, 0.5432], ["Ge", "1b", 0.5, 0.5, 0.8244]], "relaxed_in": "r²SCAN+rVV10", "starting_structure": "a calculated one from the Open Quantum Materials Database"}, "ground_state": {"method": "r²SCAN+rVV10", "program": "dft", "energy_above_hull_meV_per_atom": 2, "magnetic_order": "none"}, "notes_on_the_results": {"notes": ["The plasma frequency is 2.47 eV in the ab plane and 3.07 along c, with a root mean square of 2.69. On their own k-mesh, these sums have 0.49 states per eV and atom at the Fermi level.", "The resistivity times λ is 32.3 × 10⁻¹⁶ Ω m² in the ab plane and 21.4 along c, with a harmonic mean of 27.6."]}, "run_times": {"this_property": ["r²SCAN+rVV10 single point with band energies, 2 runs (6 atoms, 294 k-points): 22 s (bands at 60 k-points) and 45 s (bands at 126 k-points) on 4 vCPUs (AMD EPYC).", "r²SCAN+rVV10 single point with band energies (6 atoms, 294 k-points, bands at 320 k-points): 16 s on 16 vCPUs (AMD EPYC).", "BoltzTraP2, band interpolation and Boltzmann transport, 2 runs (6 atoms, 4 bands): 4 s (60 irreducible k-points) and 4 s (126 irreducible k-points) on 4 vCPUs (AMD EPYC).", "Together these used 9.3 vCPU-minutes."]}}